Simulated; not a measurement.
{"formula": "Sc2Zr8O19", "space_group": "P-4m2", "property": "Seebeck coefficient against doping and temperature", "of": {"carriers": "holes"}, "method": {"name": "Boltzmann equation at a constant relaxation time, on r²SCAN's bands with spin–orbit coupling", "program": "The DFT code and BoltzTraP2 26.3.1", "known_error": "In our only tests with gaps over 1 eV in r²SCAN, on three oxides and TiCoSb, whose gaps reach 2.2 eV, it fell short of all 14 measured coefficients, typically by a third. Our checks add no k-points between the lines that a note describes, so a value can occasionally be off by several times what they show, above all where many bands cross near an edge, as in a supercell."}, "notes": ["Each mass is that of one parabolic band with as many holes and the same conductivity or Seebeck coefficient.", "The values without an axis are for grains of all orientations side by side.", "While one sign of carrier conducts, the coefficient depends on how the relaxation time changes with energy, and not on its length. The second set of values has scattering in proportion to the density of states, which in doped crystals missed measurements by more, nearly always falling short, and sometimes had the wrong sign.", "Doping only moves the Fermi level in the static crystal's bands, which is crude at 10²¹ per cm³. Phonon drag and polarons are left out, and whether the crystal can be so doped or so heated isn't calculated.", "The remaining notes are on the crystal's structure and ground state.", "The gap in r²SCAN is typically 20 to 30% too narrow, by our tests."], "caution": "Some of these results are doubtful; see the notes after them.", "values": {"net_doping_per_cm3": [1e+18, 1e+19, 1e+20, 1e+21], "seebeck_coefficient_microvolt_per_K": {"300 K": [671, 472, 275, 92], "600 K": [744, 546, 348, 159], "900 K": [788, 590, 392, 197]}, "seebeck_coefficient_with_scattering_by_density_of_states_microvolt_per_K": {"300 K": [698, 499, 304, 104], "600 K": [753, 554, 356, 151], "900 K": [782, 583, 384, 182]}, "seebeck_coefficient_by_axis_microvolt_per_K": {"a": {"300 K": [708, 510, 311, 107], "600 K": [768, 569, 370, 170], "900 K": [801, 603, 404, 202]}, "c": {"300 K": [null, null, null, null], "600 K": [null, null, null, null], "900 K": [null, null, null, null]}}, "conductivity_over_relaxation_time_1e18_per_ohm_m_s": {"300 K": [0.0044, 0.043, 0.42, 3.9], "600 K": [0.0043, 0.043, 0.43, 4.5], "900 K": [0.0046, 0.046, 0.47, 5.0]}, "conductivity_over_relaxation_time_by_axis_1e18_per_ohm_m_s": {"a": {"300 K": [0.0042, 0.042, 0.42, 5.1], "600 K": [0.0052, 0.052, 0.53, 6.2], "900 K": [0.0062, 0.062, 0.63, 7.0]}, "c": {"300 K": [null, null, null, null], "600 K": [null, null, null, null], "900 K": [null, null, null, null]}}, "fermi_level_below_the_valence_band_top_eV": {"300 K": [-0.15, -0.09, -0.03, 0.07], "600 K": [-0.34, -0.22, -0.1, 0.06], "900 K": [-0.54, -0.36, -0.18, 0.04]}, "conductivity_mass_in_electron_masses": {"300 K": [6.5, 6.5, 6.7, 7.3], "600 K": [6.6, 6.6, 6.6, 6.3], "900 K": [6.1, 6.1, 6.0, 5.6]}, "seebeck_mass_in_electron_masses": {"300 K": [3.9, 3.9, 3.9, 3.3], "600 K": [3.5, 3.5, 3.5, 3.3], "900 K": [3.3, 3.3, 3.3, 3.1]}, "highest_power_factor_over_relaxation_time_1e10_W_per_m_K2_s": {"300 K": 4.1, "600 K": 11, "900 K": 19}, "doping_at_that_power_factor_per_cm3": {"300 K": 3e+20, "600 K": 1e+21, "900 K": 1e+21}, "seebeck_coefficient_at_that_power_factor_microvolt_per_K": {"300 K": 173, "600 K": 159, "900 K": 197}, "gap_of_these_bands_eV": 3.05}, "structure": {"cell": {"a": 3.597, "c": 25.477}, "sites": [["Sc", "2g", 0, 0.5, 0.4479], ["Zr", "2g", 0, 0.5, 0.05], ["Zr", "2g", 0, 0.5, 0.2519], ["Zr", "2g", 0, 0.5, 0.6458], ["Zr", "2g", 0, 0.5, 0.8495], ["O", "1a", 0, 0, 0], ["O", "1b", 0.5, 0.5, 0], ["O", "1c", 0.5, 0.5, 0.5], ["O", "2e", 0, 0, 0.1048], ["O", "2e", 0, 0, 0.2091], ["O", "2e", 0, 0, 0.313], ["O", "2e", 0, 0, 0.4172], ["O", "2f", 0.5, 0.5, 0.0962], ["O", "2f", 0.5, 0.5, 0.1939], ["O", "2f", 0.5, 0.5, 0.2934], ["O", "2f", 0.5, 0.5, 0.3942]], "relaxed_in": "r²SCAN", "starting_structure": "a calculated one from the Alexandria database"}, "ground_state": {"method": "r²SCAN", "program": "dft", "energy_above_hull_meV_per_atom": 77, "magnetic_order": "none"}, "notes_on_the_results": {"notes": ["The holes are so heavy that they may hop rather than move in bands, which the calculation assumes.", "The bands have a gap of 3.05 eV, against a gap of 3.05 eV without spin–orbit coupling.", "The sums count the calculated bands' states within 1.2 eV of the band edges, with BoltzTraP2's limit on the Fermi function's argument (fd._FD_XMAX) set to 60. For the second set, our script finds the mean squared velocity at each energy in bins of 0.005 meV, on up to eight randomly shifted k-meshes.", "BoltzTraP2 interpolated the bands from 423 k-points that symmetry leaves distinct, and misses further points near the edges by about 3 meV. The crystal's lattice planes lie up to 25.5 Å apart, so each k-point near a band edge was put on a line of 16 across the zone, at right angles to those planes. As a check, the sums were repeated with lines of half as many, and with a Fourier series that is smoother from one line to the next, each time with other random shifts. That changes the given tables of Seebeck coefficients and conductivities by 5% or less, with a coefficient's size taken as at least 86 μV/K and at most 500. Any that it changes by over 5%, or doesn't give, is null, as is an axis's coefficient wherever its conductivity is. So is any mass or power factor that rests on one, or itself changes by over 10%, or whose best doping isn't settled.", "The highest power factor is sought among the dopings of 10¹⁷ to 10²¹ per cm³ that give the coefficient the carriers' own sign, and leave the Fermi level within 0.5 eV of the gap. At 600 and 900 K it is still rising at one of those limits."]}, "run_times": {"this_property": ["r²SCAN+SOC single point with band energies, 3 runs (29 atoms, 49 k-points): from 31 s (bands at 25 k-points) to 54 s (bands at 62 k-points) on 16 vCPUs (AMD EPYC), summing to 2.0 min.", "r²SCAN+SOC single point with band energies, 3 runs (29 atoms, 49 k-points): from 4.6 min (bands at 121 k-points) to 6.3 min (bands at 120 k-points) on 16 vCPUs (Intel Xeon), summing to 16 min.", "BoltzTraP2, band interpolation and Boltzmann transport, 3 runs (29 atoms, 40 bands): from 49 s (235 irreducible k-points) to 2.6 min (423 irreducible k-points) on 4 vCPUs (AMD EPYC), summing to 5.9 min.", "Together these used 5.3 vCPU-hours."]}}